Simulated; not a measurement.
{"formula": "Ba2IrAuZn6", "space_group": "Fm-3m", "property": "plasma frequency and Fermi velocity", "method": {"name": "r²SCAN", "program": "The DFT code and BoltzTraP2 26.3.1", "known_error": "In our tests on 28 metals, its plasma frequencies missed the measured ones by 13% in the median and were mostly too high, most of all in the magnets Fe and FeSn, at 1.7 and 2.6 times the measured."}, "notes": ["BoltzTraP2 interpolated the bands from 1330 irreducible k-points. The sums over the Fermi surface are at 300 K, without spin–orbit coupling. The plasma frequency is Drude's, unscreened. All electrons are taken to have one mean free path λ, which isn't calculated. Correlations that make electrons heavier are left out."], "structure": {"cell": {"a": 9.814}, "sites": [["Ba", "8c", 0.25, 0.25, 0.25], ["Ir", "4a", 0, 0, 0], ["Au", "4b", 0.5, 0.5, 0.5], ["Zn", "24e", 0.2459, 0, 0]], "relaxed_in": "r²SCAN", "starting_structure": "a calculated one from the Alexandria database"}, "values": {"plasma_frequency_eV": 2.05, "rms_fermi_velocity_1e5_m_per_s": 3.09, "resistivity_times_mean_free_path_1e-16_ohm_m2": 43.6}, "ground_state": {"method": "r²SCAN", "program": "dft", "energy_above_hull_meV_per_atom": 57, "magnetic_order": "none"}, "notes_on_the_results": {"notes": ["On their own k-mesh, these sums have 0.40 states per eV and atom at the Fermi level."]}, "run_times": {"this_property": ["r²SCAN single point with band energies, 3 runs (10 atoms, 6×6×6 k-mesh): from 8 s (bands at 20 k-points) to 24 s (bands at 84 k-points) on 4 vCPUs, summing to 42 s.", "r²SCAN single point with band energies, 8 runs (10 atoms, 6×6×6 k-mesh): from 10 s (bands at 220 k-points) to 33 s (bands at 1,330 k-points) on 16 vCPUs, summing to 2.8 min.", "BoltzTraP2, band interpolation and Boltzmann transport, 6 runs (10 atoms, 4 bands): from 4 s (20 irreducible k-points) to 26 s (1,330 irreducible k-points) on 4 vCPUs (AMD EPYC), summing to 59 s.", "Together these used 52 vCPU-minutes."]}}